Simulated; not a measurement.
{"material": "CaAg2Ge2", "structure_type": "space group I4/mmm", "space_group": "I4/mmm (139)", "method": "Plane-wave PAW DFT, on a perfect, fully ordered crystal. r²SCAN, PBEsol and RPBE each relaxed it at 0 K within its space group, and searched its primitive cell for a lower electronic or magnetic state. Each keeps its own lattice. The main method is r²SCAN, whose lattice and moments any further method takes, with no such search. Spin–orbit coupling is left out unless it's named. The linearised Boltzmann equation was solved with harmonic phonons and their couplings from density-functional perturbation theory. It leaves out thermal expansion, anharmonicity, defects, and scattering by other electrons or by spins. A mean resistivity is that of the mean conductivity. A mean free path is the Fermi surface's ρλ over the resistivity, unless it's weighted by the current.", "lab_check": "This method missed its lab check. At room temperature the main method differed from the measured phonon-limited resistivities of 10 compounds by a factor of 1.6 on average (7 too low). Studies of one compound can differ by 70%. It differed from 16 less certain values, most of which include defects' resistance, by a factor of 1.9 on average (15 too low).", "conventional_cell_by_method": {"r²SCAN": {"a_A": 4.3172, "c_A": 10.9248}, "PBEsol": {"a_A": 4.2915, "c_A": 10.7717}, "RPBE": {"a_A": 4.4335, "c_A": 11.0872}}, "primitive_cell_in_r²SCAN": {"vectors_A": [[-2.1586, 2.1586, 5.4624], [2.1586, -2.1586, 5.4624], [2.1586, 2.1586, -5.4624]], "fractional_sites": [["Ca", 0.0, 0.0, 0.0], ["Ag", 0.75, 0.25, 0.5], ["Ag", 0.25, 0.75, 0.5], ["Ge", 0.3904, 0.3904, 0.0], ["Ge", 0.6096, 0.6096, 0.0]]}, "by_method": {"r²SCAN": {"resistivity_uohm_cm": {"295 K": {"along a": 14.1, "along c": 8.27, "mean": 11.4}, "373 K": {"along a": 18.0, "along c": 10.6, "mean": 14.6}, "673 K": {"along a": 33.1, "along c": 19.6, "mean": 27.0}}, "at_295_K": {"mean_free_path_nm": {"along a": 13.3, "along c": 14.3}, "current_weighted_mean_free_path_nm": {"along a": 14.1, "along c": 14.4}}, "on_the_0_K_Fermi_surface": {"electron_phonon_coupling": 0.3, "transport_coupling": {"along a": 0.301, "along c": 0.284}, "log_mean_phonon_meV": 12.8, "squared_plasma_energy_eV2": {"along a": 24.4, "along c": 38.9}}}, "PBEsol": {"resistivity_uohm_cm": {"295 K": {"along a": 13.3, "along c": 7.53, "mean": 10.6}, "373 K": {"along a": 17.0, "along c": 9.67, "mean": 13.6}, "673 K": {"along a": 31.6, "along c": 18.0, "mean": 25.3}}, "at_295_K": {"mean_free_path_nm": {"along a": 13.5, "along c": 15.2}, "current_weighted_mean_free_path_nm": {"along a": 14.3, "along c": 15.1}}, "on_the_0_K_Fermi_surface": {"electron_phonon_coupling": 0.285, "transport_coupling": {"along a": 0.287, "along c": 0.268}, "log_mean_phonon_meV": 12.6, "squared_plasma_energy_eV2": {"along a": 24.7, "along c": 40.4}}}, "RPBE": {"resistivity_uohm_cm": {"295 K": {"along a": 18.2, "along c": 9.01, "mean": 13.6}, "373 K": {"along a": 23.2, "along c": 11.5, "mean": 17.4}, "673 K": {"along a": 42.8, "along c": 21.4, "mean": 32.1}}, "at_295_K": {"mean_free_path_nm": {"along a": 10.9, "along c": 12.7}, "current_weighted_mean_free_path_nm": {"along a": 11.7, "along c": 12.5}}, "on_the_0_K_Fermi_surface": {"electron_phonon_coupling": 0.342, "transport_coupling": {"along a": 0.336, "along c": 0.309}, "log_mean_phonon_meV": 11.1, "squared_plasma_energy_eV2": {"along a": 21.3, "along c": 39.1}}}, "r²SCAN with spin–orbit coupling": {"resistivity_uohm_cm": {"295 K": {"along a": 14.1, "along c": 8.35, "mean": 11.5}, "373 K": {"along a": 18.1, "along c": 10.7, "mean": 14.7}, "673 K": {"along a": 33.3, "along c": 19.8, "mean": 27.2}}, "at_295_K": {"mean_free_path_nm": {"along a": 13.2, "along c": 14.2}, "current_weighted_mean_free_path_nm": {"along a": 14.0, "along c": 14.3}}, "on_the_0_K_Fermi_surface": {"electron_phonon_coupling": 0.301, "transport_coupling": {"along a": 0.302, "along c": 0.285}, "log_mean_phonon_meV": 12.8, "squared_plasma_energy_eV2": {"along a": 24.4, "along c": 38.6}}}}, "mean_resistivity_at_295_K": {"range_across_methods_as_percent_of_their_mean": 25.0, "over_copper's_in_the_same_functional": {"r²SCAN": 6.87, "PBEsol": 6.53, "RPBE": 7.28, "r²SCAN with spin–orbit coupling": 6.92}}, "convergence_in_r²SCAN_at_295_K": {"meshes": {"electrons": [20, 20, 20], "phonons": [4, 4, 4], "scattering": [16, 16, 16]}, "compared_with": "only a scattering mesh of half the divisions", "largest_change_of_the_resistivity_along_an_axis_percent": -0.1}, "run_times": ["r²SCAN relaxation of the crystal, with a search for lower electronic states, in the DFT code (5 atoms): 402 s on 32 vCPUs (Intel Xeon).", "PBEsol relaxation of the crystal, with a search for lower electronic states, in the DFT code (5 atoms): 295 s on 32 vCPUs (AMD EPYC 9755).", "RPBE relaxation of the crystal, with a search for lower electronic states, in the DFT code (5 atoms): 362 s on 32 vCPUs (AMD EPYC 9755).", "r²SCAN phonons and phonon-limited resistivity, in the DFT code, 2 runs (5 atoms): 1,684 to 1,778 s each on 32 vCPUs (AMD EPYC, Intel Xeon).", "PBEsol phonons and phonon-limited resistivity, in the DFT code, 2 runs (5 atoms): 861 to 901 s each on 32 vCPUs (AMD EPYC, Intel Xeon).", "RPBE phonons and phonon-limited resistivity, in the DFT code, 2 runs (5 atoms): 685 to 695 s each on 32 vCPUs (AMD EPYC).", "r²SCAN with spin–orbit coupling phonons and phonon-limited resistivity, in the DFT code, 2 runs (5 atoms): 14,042 to 29,216 s each on 32 vCPUs (AMD EPYC, AMD EPYC 9755)."]}